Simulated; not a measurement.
{"material": "amorphous H₃₉Si₂₂N₂₁C₁₈ at 2.007 g/cm³", "nominal_atomic_percent": {"C": 18.0, "H": 39.0, "N": 21.0, "Si": 22.0}, "how_its_cells_were_made": "Learned potentials (NEPs) cooled 6 melts of about 138 atoms (starting temperature 3400 to 4000 K) at 7.4 to 35 K/ps, at the stated density. Of several coolings of each, the amorphous one of lowest energy was annealed by the learned potential PET-MAD. The amorphous ones were 5 from NEP89 and 1 from the NEP fitted to PBEsol. VASP, in r²SCAN+rVV10 without spin, then relaxed each glass's atoms at 0 K. Springs hindered gas molecules from forming while it was hot. The density is an input. So fast a quench leaves far more dangling bonds than a real film has, and the composition may really crystallise or unmix.", "remarks": ["Some of these results are doubtful; see the notes after them."], "cell": "Number 4 of 6. One cell's values scatter about the glass's.", "atoms_in_the_cell": {"C": 25, "H": 53, "N": 29, "Si": 30}, "structure": {"method": "A learned potential's quench, last relaxed in r²SCAN+rVV10 by our DFT code.", "cubic_cell_side_angstrom": 10.986, "positions_angstrom": {"C": [[10.42, 1.07, 8.36], [8.02, 5.33, 9.26], [10.94, 3.44, 5.65], [0.89, 8.42, 2.13], [7.22, 9.37, 5.19], [0.28, 3.9, 10.02], [3.05, 3.89, 1.56], [4.78, 4.59, 6.84], [3.18, 5.11, 10.36], [3.4, 4.05, 0.21], [1.54, 8.77, 5.44], [10.67, 2.38, 4.58], [6.8, 0.07, 1.07], [3.84, 2.97, 2.29], [5.86, 3.83, 7.62], [3.64, 3.72, 6.18], [8.38, 10.29, 5.58], [9.81, 1.03, 0.31], [5.09, 2.57, 1.91], [8.79, 5.04, 7.93], [6.5, 9.72, 1.74], [4.28, 10.47, 6.27], [2.26, 6.22, 10.48], [10.39, 7.99, 2.17], [0.86, 9.96, 2.12]], "H": [[9.66, 2.47, 4.17], [9.12, 1.87, 0.21], [2.94, 3.31, 6.91], [9.97, 8.44, 3.09], [7.42, 8.9, 4.22], [7.27, 1.74, 6.47], [9.85, 8.44, 1.34], [5.82, 3.99, 8.7], [10.23, 3.57, 10.1], [6.23, 1.23, 9.54], [8.45, 0.15, 4.88], [10.22, 3.38, 6.46], [5.55, 2.94, 1.0], [7.74, 4.37, 9.71], [7.19, 4.18, 2.73], [9.32, 9.75, 5.56], [5.37, 5.34, 1.69], [4.98, 2.97, 4.8], [9.27, 3.24, 1.99], [0.9, 3.15, 10.5], [3.74, 5.05, 9.43], [2.12, 0.6, 7.6], [1.32, 8.12, 3.1], [10.8, 1.37, 4.97], [0.8, 9.93, 10.17], [0.44, 1.42, 8.61], [7.3, 9.41, 2.42], [9.5, 0.45, 1.19], [5.58, 7.37, 2.82], [3.49, 2.7, 3.27], [7.47, 6.65, 3.51], [7.34, 0.79, 1.67], [4.07, 3.3, 10.78], [1.83, 1.42, 1.98], [9.63, 4.39, 8.18], [10.79, 1.45, 0.51], [0.55, 3.94, 8.96], [0.92, 3.24, 6.13], [5.71, 2.0, 2.58], [0.07, 10.28, 2.81], [5.66, 2.76, 7.48], [10.48, 0.52, 7.42], [7.46, 3.51, 0.43], [7.05, 5.8, 9.02], [0.7, 9.46, 5.38], [3.13, 1.3, 10.6], [8.87, 2.04, 6.24], [5.41, 7.32, 0.5], [0.38, 2.48, 3.74], [8.25, 10.7, 6.58], [0.51, 10.3, 1.14], [4.0, 1.97, 8.18], [9.78, 1.94, 8.22]], "N": [[8.04, 2.35, 6.71], [4.18, 7.55, 8.51], [7.25, 4.74, 5.26], [0.51, 5.41, 1.58], [4.44, 9.07, 4.02], [3.7, 10.53, 1.66], [2.81, 6.38, 6.36], [5.4, 0.45, 3.97], [1.32, 7.84, 8.32], [2.65, 0.24, 4.22], [9.44, 8.02, 8.19], [5.46, 9.63, 10.19], [3.08, 6.6, 2.15], [9.78, 5.57, 3.87], [4.27, 2.61, 5.43], [3.2, 0.44, 10.07], [0.05, 6.31, 6.34], [8.76, 5.69, 1.18], [5.64, 6.96, 6.14], [2.88, 8.69, 10.75], [4.38, 10.35, 7.75], [10.45, 6.78, 10.3], [1.63, 5.13, 4.11], [6.73, 8.58, 7.93], [10.84, 9.63, 9.93], [4.47, 5.38, 4.16], [7.78, 7.91, 10.51], [8.41, 7.07, 5.9], [8.17, 10.41, 9.43]], "Si": [[2.67, 7.61, 9.36], [8.74, 6.44, 10.6], [5.55, 10.02, 5.04], [6.75, 0.05, 10.26], [7.0, 7.95, 6.33], [8.14, 4.12, 1.6], [4.33, 6.44, 7.16], [5.67, 5.39, 5.39], [3.77, 10.12, 0.01], [2.25, 7.58, 1.0], [4.05, 0.97, 5.01], [4.68, 6.23, 2.66], [10.84, 8.09, 9.19], [3.02, 9.63, 5.01], [3.01, 5.16, 5.13], [0.56, 5.55, 10.8], [6.35, 8.45, 0.35], [5.16, 9.01, 8.5], [1.42, 7.41, 6.57], [9.79, 0.02, 9.74], [1.99, 5.21, 2.42], [0.1, 5.18, 4.98], [9.5, 6.61, 7.12], [10.09, 6.15, 2.24], [2.26, 0.11, 2.54], [8.26, 5.98, 4.57], [4.96, 10.19, 2.76], [8.07, 8.75, 8.98], [7.58, 4.0, 6.86], [3.39, 0.64, 8.36]]}}, "density": {"method": "It's an input.", "g_per_cm3": 2.01}, "pressure": {"method": "The static pressure at that density, in r²SCAN+rVV10 by our DFT code.", "known_error": "It was within 1.5 GPa of VASP's in 19 films. It depends on the quench, and isn't a prediction of a deposited film's stress.", "gpa": 0.5}, "thermal_conductivity": {"method": "Calculated by the harmonic theory of Allen and Feldman, in r²SCAN+rVV10 without spin, by our plane-wave PAW DFT code. That relaxed the cell's atoms again at its volume, to 0.003 eV/Å, and found its force constants by perturbation theory, at 500 eV and the k-point (¼, ¼, ¼). They were interpolated to 4×4×4 wavevectors. The long-ranged forces of the Born charges are left out in this cell, where the filled and empty levels at that k-point, which may be a defect's, lie within 0.5 eV, and the levels there are smeared by 0.05 eV. A mode's diffusivity sums its couplings to the others by the heat flux, and we gave that sum's delta function a Gaussian's standard deviation of 1.8 meV, which is four spacings of the lower half of the modes. The modes have Bose–Einstein statistics, and the structure is frozen at every temperature. Anharmonicity, the long free paths of sound waves, any electrons' heat and a film's interfaces are left out.", "known_error": "It failed its check, and can read far too low. For 17 films of silicon nitride, silicon and carbon at room temperature, it gave a median 0.7 of the measured value, and 0.4 to 1.0 for eight in ten. It told them apart no better than one constant does. Hydrogenated silicon came out at a third of the measured value, and a bulk diamond-like carbon at under a tenth. Three carbon films read 0.8 to 1.5 at room temperature, and 0.4 to 0.9 at 100 K.", "at_300_k_w_per_m_k": 0.72, "along_x_y_and_z_at_300_k_w_per_m_k": [0.796, 0.529, 0.835], "by_temperature_w_per_m_k": {"100 K": 0.325, "150 K": 0.473, "200 K": 0.581, "250 K": 0.661, "300 K": 0.72, "400 K": 0.799, "500 K": 0.847, "600 K": 0.878}}, "notes_on_the_results": {"remarks": ["The cells together hold free molecules, which a real film might lose: 4 CH4."]}, "run_times": ["r²SCAN+rVV10 relaxation, perturbation theory and Allen–Feldman sums in our DFT code (137 atoms): 764 s on 16 vCPUs (AMD EPYC)."]}